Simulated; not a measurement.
{"film": "amorphous Ga–Zn oxide (Ga:Zn = 1:2)", "defect": "one H in an oxygen vacancy", "method": "Plane-wave PAW DFT in VASP 6.6.1, with the potentials In_d, Ga_d_GW, Zn, O and H, at 450 eV, in a periodic amorphous cell of about 72 metal atoms, made self-consistent at the one k-point (¼, ¼, ¼). Each run begins with a rough one in PBEsol, which in a charged cell gives a BRMIX warning, as it starts from neutral atoms. Every run is a single point at a structure that r²SCAN relaxed in our DFT code, in a cell that a learned potential had quenched. A defect's structure is a minimum from a search about one site. It needn't be the lowest there, nor its charge the stable one. The cell has one defect for about 100 O, and a uniform background cancels any charge. Its O are matched to the perfect film's by the least movement, which also names any vacant site, and a distance from the defect is from the nearest of that site and its H. r²SCAN and LAK are meta-GGAs, and HSE06 is a screened hybrid. A quadrupole coupling, as NMR sees it, is C_Q = eQV_zz/h, where V_zz is the largest principal value in size of the electric field gradient at the nucleus, with the atoms at rest and no spin. η is that tensor's asymmetry, from 0 to 1, and near 1 the sign of C_Q means little. Q is 2.85783 for ²H, −25.58 for ¹⁷O, 772 for ¹¹⁵In, 107 for ⁷¹Ga and 122 for ⁶⁷Zn, in mb (Pyykkö, Mol. Phys. 116, 1328, 2018), the last good to 8%. The cores are frozen, so their polarisation is left out. The atoms described are any H, any hydroxyl's O, the nearest metal to any H on metal and, where electrons are trapped, the nearby metal or pair of metals whose spheres gain most s electrons in r²SCAN. Beside an H, those must also match the metals that hold the electrons in our DFT code. If that leaves no O or no metal, the most changed one is added, which is that within 4 Å whose 1s level the defect moves most, up or down. In, Ga and Zn count as bonded to O within 2.65, 2.35 and 2.5 Å, and to H within 2.45, 2.2 and 2.25, and H to O within 1.3.", "film's_making": "The film is modelled by 7 cubic, periodic and stoichiometric cells of 156 atoms, with no surface and no hydrogen of their own. A learned potential cooled each from a melt, at 30 K/ps from 1,900 to 700 K, at no pressure. Most compositions were cooled more slowly, but those like this one then tend to crystallise. 1 more of this film's cells was dropped for beginning to crystallise. r²SCAN relaxed the cells to zero pressure, though a cube keeps a shear stress of about 1 GPa, and aged them: it put a vacancy (neutral, and +2) or a proton at each O, or a hydride beside each metal atom, relaxed, undid that and relaxed again, and kept any form that was over 0.04 eV lower with no O–O or metal–metal bond. A wider search can still find lower ones. A sputtered or ALD film isn't made so, and its structure may differ.", "known_errors": "Against PySCF's r²SCAN with all electrons in 11 small molecules, the gradients at In, Ga and Zn were on average 10 to 12% too small with the usual potentials, and 2 to 4% with semicore ones, which free the next s and p shells. With either they were about 4% too small at O, and 3% too large at H. In four cells of amorphous InGaZnO₄, semicore potentials raised In's by 10%, Ga's by 9% and Zn's by 4%. No value here is corrected for that. In five defects' cells with the usual potentials, a cutoff of 600 eV or four k-points moved an element's in r²SCAN by under 1% on average. No larger cell was tried, and no second code has repeated a film.", "lab_check": "Against seven measured couplings of Zn, Ga and O in crystalline oxides and hydroxides, r²SCAN's median miss was 20%, which misses our bar of 15%, LAK's 20% and HSE06's 18%. r²SCAN's were 20 to 26% too small at three Ga, 43% at the one Zn, and up to 17% too large at three O. With semicore potentials, which we tried afterwards, its median miss was 18%. We found none at In or H, or in a film.", "series": "Quadrupole couplings: single H atoms in oxygen vacancies in amorphous Ga–Zn oxide (Ga:Zn = 1:2)", "cell": {"name": "cell 5, site 138", "atoms_with_no_defect": "Ga24 Zn48 O84", "side_Å": 12.67, "film's_density_g/cm³": 5.14}, "charge": "+1", "hydrogen_is": "H on metal", "metals_about_the_vacant_site_in_the_perfect_film": "GaZn3", "atoms_within_4_Å_of_the_defect_or_described_below,_by_their_numbers_in_this_cell,_xyz_in_Å": "the vacant site: 0.10 -0.02 0.34; H 155: 0.00 0.00 0.00; Ga 2: -1.51 0.47 -0.54; Zn 27: 1.87 0.29 -0.56; Zn 30: 0.27 2.09 1.70; Zn 66: 0.24 -1.22 2.59; O 122: -1.42 2.10 0.77; O 112: -1.65 -1.12 -1.86; O 150: 1.68 -0.77 -2.10; O 101: 0.55 0.68 3.08; O 75: 1.91 2.21 -0.26; O 74: -3.08 -0.15 0.31; O 141: -1.85 1.71 -1.88; Zn 36: -0.07 -1.49 -2.83; O 145: 3.45 -0.30 0.45; O 130: -1.41 -1.95 2.71; O 115: 2.05 -1.61 2.87; O 105: 0.79 2.04 -2.87; Zn 41: -2.97 -1.95 -0.65; Zn 68: -2.74 1.73 2.18; Zn 28: -1.64 3.44 -0.81; Ga 14: 1.34 3.32 -1.73", "nuclei": [{"nucleus": "²H of atom 155", "is": "an H on metal", "neighbours_(and_how_many_O_each_metal_has)": "Ga at 1.67 Å (4 O), Zn at 1.97 Å (3 O); nearest O at 2.65 and 2.73 Å", "C_Q_MHz": {"r²SCAN": 0.059, "LAK": 0.061, "HSE06": 0.061}, "η": {"r²SCAN": 0.13, "LAK": 0.12, "HSE06": 0.15}}, {"nucleus": "¹⁷O of atom 75", "is": "the most changed O within 4 Å", "neighbours_(and_how_many_O_each_metal_has)": "Ga at 1.92 Å (4 O), Ga at 1.93 Å (4 O), Zn at 1.94 Å (3 O)", "from_the_defect_Å": 2.93, "in_the_perfect_film": "Ga at 1.89 Å (4 O), Ga at 1.90 Å (4 O), Zn at 1.97 Å (4 O)", "moved_from_there_Å": 0.13, "in_the_perfect_film_in_r²SCAN": {"C_Q_MHz": 4.19, "η": 0.5}, "C_Q_MHz": {"r²SCAN": 3.94, "LAK": 3.65, "HSE06": 4.11}, "η": {"r²SCAN": 0.47, "LAK": 0.51, "HSE06": 0.45}}, {"nucleus": "⁷¹Ga of atom 2", "is": "the nearest metal to an H on metal", "neighbours": "O at 1.86, 1.89, 2.07 and 2.10 Å; H at 1.67 Å; nearest metal Zn at 2.83 Å", "from_the_defect_Å": 1.67, "in_the_perfect_film": "O at 1.87, 1.87, 1.90, 2.06 and 2.15 Å; nearest metal Zn at 2.86 Å", "moved_from_there_Å": 0.04, "in_the_perfect_film_in_r²SCAN": {"C_Q_MHz": 15.4, "η": 0.69}, "C_Q_MHz": {"r²SCAN": 13.2, "LAK": 13.7, "HSE06": 13.4}, "η": {"r²SCAN": 0.82, "LAK": 0.79, "HSE06": 0.79}}], "other_atoms_within_4_Å": {"columns": "the atom (and its neighbours), its distance from the defect in Å, C_Q in MHz in the perfect film in r²SCAN, the same here in r²SCAN, LAK and HSE06, and η here in r²SCAN", "rows": ["Zn 27 (3 O and 1 H, was 4 O) 1.97 -17.6 33.3 33.8 33.8 0.76", "Zn 30 (3 O, was 4 O) 2.52 24.4 42.0 42.8 42.6 0.60", "Zn 66 (3 O, was 4 O) 2.55 37.2 50.1 50.6 51.2 0.74", "O 122 (GaZn3) 2.65 2.27 1.81 1.69 1.83 0.07", "O 112 (GaZn3) 2.73 3.15 3.23 2.96 3.37 0.44", "O 150 (Zn4) 2.80 -1.29 -1.79 -1.59 -1.89 0.35", "O 101 (Zn4, was Zn5) 2.86 -1.48 2.46 2.30 2.59 0.69", "O 74 (GaZn3) 3.10 -3.12 -2.89 -2.74 -3.07 0.57", "O 141 (GaZn3) 3.14 -3.63 -3.40 -3.30 -3.56 0.45", "Zn 36 (4 O) 3.20 -22.0 -23.1 -23.3 -24.1 0.61", "O 145 (GaZn2) 3.37 5.52 5.69 5.24 5.90 0.30", "O 130 (Zn3) 3.40 4.62 2.89 2.65 3.00 0.86", "O 115 (GaZn3) 3.56 2.33 -2.57 2.37 -2.69 0.96", "O 105 (GaZn2) 3.60 4.44 4.55 4.25 4.73 0.86", "Zn 41 (4 O) 3.61 -22.0 -20.7 -20.9 -21.7 0.47", "Zn 68 (4 O, was 3 O) 3.81 48.3 -19.9 -20.2 -20.9 0.86", "Zn 28 (4 O) 3.90 25.5 22.9 23.4 23.4 0.27", "Ga 14 (4 O) 3.98 -10.6 12.2 12.2 12.7 0.82"]}, "run_times": ["r²SCAN ground state, with core levels and field gradients, in VASP, 2 runs (156 atoms): 606 to 639 s each on 16 vCPUs (AMD EPYC).", "LAK ground state, with core levels and field gradients, in VASP (156 atoms): 519 s on 16 vCPUs (AMD EPYC).", "HSE06 ground state, with core levels and field gradients, in VASP (156 atoms): 3,115 s on 16 vCPUs (AMD EPYC)."]}